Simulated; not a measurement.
{"formula": "TmTe", "space_group": "Fm-3m", "property": "the elastic constants, and the bulk, shear and Young's moduli", "method": {"name": "small strains, starting from the crystal as relaxed in PBEsol+U (U = 5 eV on Tm)", "program": "our DFT code", "run_in": "PBEsol+U", "as_run": ["Our DFT code strained the relaxed crystal, in PBEsol+U."], "in_general": "The cell is strained slightly along each independent direction, its atoms are relaxed, and the elastic constants are read from the stresses, in the ground state's own method and magnetic order. The moduli are Hill's means for a dense polycrystal at 0 K. They say how a perfect crystal gives at first, and nothing of when it yields or breaks. Our DFT code, VASP or ABINIT gives the forces and stresses, and our own scripts fit the constants to them. Outside our DFT code they also relax the atoms, and they correct VASP's stress for its cutoff.", "caveats": ["Its ground states have the 4f electrons of Tm in the valence, without multiplets, so a moment is a spin moment alone. The real Tm²⁺ ion also has a larger orbital moment."]}, "values": {"bulk_modulus_in_GPa": 41, "shear_modulus_in_GPa": 29, "Young's_modulus_in_GPa": 70}, "structure": {"cell": {"a": 6.272}, "sites": [["Tm", "4a", 0, 0, 0], ["Te", "4b", 0.5, 0.5, 0.5]], "relaxed_in": "PBEsol+U (U = 5 eV on Tm)", "starting_structure": "a measured one from the Crystallography Open Database"}, "notes_on_the_results": {"notes": ["Our DFT code strained the relaxed crystal, in PBEsol+U.", "Elastic constants in GPa (atoms relaxed under strains of about 1%): C₁₁ = 107, C₁₂ = 8.7, C₄₄ = 19.5.", "A polycrystal, by Hill's mean: bulk modulus 41.4 GPa, shear modulus 28.5 GPa, Young's modulus 69.5 GPa, Poisson's ratio 0.22."]}, "run_times": {"this_calculation": ["Our DFT code, PBEsol+U relaxation in a fixed cell for the elastic constants, 2 runs (2 atoms, 19×19×19 k-mesh, spin-polarised, 1 step): 21 to 27 s each on 16 vCPUs (AMD EPYC).", "Our DFT code, PBEsol+U relaxation in a fixed cell for the elastic constants (2 atoms, 19×19×19 k-mesh, spin-polarised, 1 step): 14 s on 4 vCPUs (AMD EPYC).", "Together these used 14 vCPU-minutes."]}}